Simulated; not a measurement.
{"material": "amorphous SiO₂/largely crystalline HfO₂ with an oxide layer of 75% Tc and 25% Na", "family": "dipole layers between amorphous silica and largely crystalline hafnia", "design": {"dopant": "Na", "codopant": "Tc", "share": 75}, "added_cations_1e14_per_cm2": {"Na": 1.81, "Tc": 5.44}, "method": "Learned potentials made this structure. NEP89 quenched the two films, and PET-MAD relaxed them, and then, with every mass set to 25 u, melted the middle of the stack at 5000 K, held it at 3200 K for 4.5 ps, cooled it to 1400 K in 9 ps and then to 100 K, and relaxed it. r²SCAN at 500 eV (PAW, Γ point, dipole correction) then relaxed it for up to 12 steps, towards 0.12 eV/Å. Atoms tagged 0 stayed where the potentials put them, and those tagged 2 moved as one body. The undoped stacks' and crystalline oxides' values were calculated beforehand in the DFT code, with the same PAW files. A threshold shift is the vacuum step of a blank, which is the same stack with a layer of HfO₂, less this stack's. In trials with Tc alone, no chain of bonds joined the silica to the hafnia in 8 of 11 cells. The shift of such a cell is that of two separate faces with the oxide between them, and not of a bonded gate stack.", "check_against_measurements": "This method missed its check: for six elements, differences between mean shifts were 0.32 V off, where 0.25 was allowed and predicting no change gives 0.44. That supports a large change's direction, and not its size. The other quantities are unchecked. No measured shift was compared for Na. No measured shift was compared for Tc.", "limits": "There is no silicon channel, gate metal or fixed charge, and the layer was put at the interface by hand. The potentials have no explicit long-range electrostatics. PET-MAD's energies favour large dipoles more than r²SCAN's do, so it probably exaggerates differences between layers. The slab's free faces can set its gap. The melt's height is fixed by an assumed volume for each oxide, which the added thickness mostly repeats.", "note": "This is one small glass. Its step scatters from glass to glass by 0.6 to 1.2 V, depending on the layer, so only the mean of many is a prediction. A state's shares are as the DFT code divides it among the atoms, and another division would give other shares.", "zero_of_the_shifts": "The blank only adds HfO₂ to HfO₂, which should shift nothing, yet its vacuum step lies 0.26 ± 0.05 V from that of the stack with no layer, for an unknown cause. So the zero of these shifts is unsure by about that much, and those from the blank were mostly more negative than the measured ones.", "left_out_of_the_mean_because": "the gap was under 0.2 eV", "r2SCAN": {"vacuum_step_hafnia_less_silica_eV": -0.633, "slab_gap_eV": 0.072, "highest_filled_state_shares": {"Si": 0.0, "O": 0.44, "Hf": 0.04, "Na": 0.0, "Tc": 0.52}, "lowest_empty_state_shares": {"Si": 0.0, "O": 0.45, "Hf": 0.04, "Na": 0.0, "Tc": 0.51}, "threshold_shift_V": -0.895, "largest_force_left_eV_per_angstrom": 1.365, "dopants": {"Na": {"effective_coordination_number": 3.89, "oxygen_bond_angstrom": 2.331, "share_of_its_oxygens_on_Si": 0.0, "share_of_its_oxygens_on_Hf": 0.62}, "Tc": {"effective_coordination_number": 4.13, "oxygen_bond_angstrom": 1.748, "share_of_its_oxygens_on_Si": 0.08, "share_of_its_oxygens_on_Hf": 0.58}}, "Si_O_Si_bridges": 47, "oxygens_on_one_Si": 2, "O_O_bonds": 1}, "structure_from_the_learned_potentials": {"cell_angstrom": [10.5, 10.5, 31.0], "elements": "Si O O O O O O O O O Si O Si O O Si Si Si O O O O Si O O O O O Si O O Si O O O Si Si O O O O O O O O Si O Si O O Si Si Si O Si Si Si Si O O Si O O Si O O O Si O O Si O O O Hf Hf Hf O O Hf Hf O O O O Hf O O O Hf O O Hf O O O Hf O O Hf Hf Hf O Hf O O O O Hf O Hf O O O Hf Hf O O O O Hf O Hf O Hf O O O O Hf O O O O O O O Hf O O O O Hf Hf O O O Na O Tc Tc O O O O O Tc O O O O Tc O O Tc O Tc O Na O O O O O", "tags": "101111111000101100001001001001001111110001001000101111111000110011000111211211111111222211121212121221211221222221112122212122121222112111211222111111111111111111111111111111", "positions_angstrom": [[6.615, 4.37, 11.712], [1.604, 3.578, 8.506], [8.725, 1.625, 9.712], [0.428, 2.939, 10.702], [7.623, 5.6, 11.965], [8.131, 9.597, 9.59], [7.21, 0.418, 11.629], [5.848, 4.656, 10.279], [5.564, 9.269, 10.362], [5.848, 6.997, 8.869], [1.526, 3.075, 6.973], [8.261, 9.441, 5.242], [8.243, 1.631, 11.284], [1.726, 1.472, 6.908], [9.823, 6.926, 11.873], [0.575, 7.896, 11.629], [8.939, 3.014, 5.888], [4.393, 4.19, 6.915], [9.164, 0.213, 7.365], [5.529, 4.785, 5.857], [4.259, 0.957, 10.505], [5.599, 0.946, 6.071], [9.341, 0.075, 5.747], [0.342, 9.245, 12.58], [7.541, 5.536, 7.426], [2.897, 3.779, 6.31], [4.022, 2.359, 12.829], [0.413, 10.182, 5.486], [8.28, 0.438, 8.686], [1.968, 7.266, 12.152], [4.138, 5.215, 8.148], [7.196, 8.347, 5.874], [1.577, 5.296, 10.588], [7.542, 8.221, 11.705], [0.667, 0.399, 9.814], [0.506, 1.377, 11.121], [1.406, 9.522, 9.349], [5.638, 4.327, 13.009], [1.435, 9.415, 7.726], [3.192, 10.084, 5.837], [8.231, 4.339, 5.185], [9.658, 1.237, 12.029], [5.116, 2.912, 7.611], [6.744, 0.899, 8.4], [8.351, 6.713, 9.654], [7.1, 5.345, 5.867], [7.702, 2.66, 6.912], [7.386, 6.855, 8.37], [2.905, 9.358, 9.932], [7.171, 6.848, 5.186], [1.636, 3.779, 10.071], [4.938, 5.77, 9.473], [3.333, 1.857, 11.473], [7.509, 3.014, 11.64], [4.341, 10.06, 9.682], [8.322, 6.86, 11.275], [7.084, 9.503, 10.844], [1.708, 10.411, 6.469], [7.702, 8.119, 7.404], [9.097, 1.572, 5.096], [4.135, 3.864, 13.466], [3.134, 4.968, 12.776], [4.488, 10.1, 8.066], [6.295, 1.896, 7.209], [0.586, 8.324, 10.072], [1.919, 1.152, 11.903], [5.653, 8.899, 5.892], [4.717, 10.113, 6.457], [10.487, 3.394, 6.399], [3.047, 3.174, 10.573], [2.712, 5.947, 11.564], [3.94, 6.372, 10.594], [4.72, 5.881, 25.903], [1.212, 5.955, 22.311], [7.13, 4.326, 18.755], [6.159, 9.384, 24.377], [1.85, 7.82, 21.636], [2.282, 0.796, 20.601], [0.833, 2.355, 22.252], [7.066, 0.571, 21.567], [5.35, 7.64, 21.528], [0.529, 7.978, 15.085], [7.316, 4.279, 20.787], [10.12, 4.351, 20.937], [2.279, 5.883, 25.852], [0.909, 2.383, 24.371], [9.971, 9.383, 25.903], [5.044, 0.634, 24.086], [3.537, 5.135, 21.288], [3.676, 5.372, 19.165], [8.909, 9.815, 21.032], [10.293, 7.633, 24.089], [2.058, 0.336, 18.626], [5.045, 7.632, 24.09], [1.672, 9.262, 17.335], [10.295, 4.134, 24.087], [10.305, 4.547, 18.844], [2.279, 2.383, 25.845], [5.858, 5.858, 22.315], [8.825, 4.132, 25.48], [6.162, 2.383, 24.382], [5.216, 4.017, 21.616], [9.971, 5.882, 25.903], [0.189, 0.7, 21.214], [3.276, 4.307, 17.377], [5.044, 4.132, 24.089], [2.32, 0.631, 23.89], [4.565, 6.855, 15.311], [0.91, 5.884, 24.377], [2.279, 9.387, 25.85], [3.572, 4.13, 25.478], [7.53, 2.386, 25.859], [7.572, 4.128, 23.896], [0.871, 9.502, 22.216], [1.794, 4.133, 21.619], [8.649, 3.611, 22.02], [7.572, 0.638, 23.896], [3.649, 2.684, 22.042], [7.571, 7.633, 23.895], [4.72, 9.382, 25.901], [3.573, 0.631, 25.475], [9.024, 8.67, 18.456], [6.159, 5.882, 24.379], [6.483, 2.437, 22.33], [3.574, 7.631, 25.479], [7.529, 9.386, 25.85], [7.274, 7.675, 20.541], [2.322, 4.134, 23.891], [6.562, 0.197, 16.646], [8.824, 7.632, 25.479], [9.973, 2.381, 25.9], [10.293, 0.632, 24.085], [8.846, 3.211, 18.645], [8.865, 1.729, 21.484], [4.72, 2.38, 25.904], [5.155, 4.04, 19.616], [4.808, 6.943, 19.826], [3.645, 0.687, 21.993], [7.53, 5.884, 25.852], [6.298, 9.366, 22.276], [8.61, 5.869, 19.08], [2.322, 7.632, 23.895], [0.909, 9.383, 24.375], [8.825, 0.632, 25.48], [5.833, 5.58, 17.6], [10.009, 0.02, 15.152], [2.172, 6.751, 19.864], [9.304, 7.332, 16.405], [0.77, 3.998, 17.022], [1.771, 7.698, 18.276], [5.748, 7.018, 16.491], [2.256, 1.719, 17.021], [5.49, 8.418, 17.414], [3.637, 8.792, 21.796], [2.167, 10.145, 14.624], [1.747, 9.012, 19.677], [8.832, 8.276, 20.103], [4.251, 0.406, 18.292], [7.231, 7.213, 15.682], [10.173, 7.431, 20.754], [5.206, 0.758, 20.867], [2.25, 3.325, 16.25], [1.776, 4.185, 19.58], [1.491, 3.099, 14.748], [5.962, 0.76, 18.107], [6.251, 2.471, 17.987], [0.641, 9.518, 14.374], [7.144, 0.247, 19.321], [9.197, 1.121, 17.581], [0.426, 6.653, 17.944], [3.166, 6.943, 17.594], [3.846, 3.75, 15.063], [8.607, 5.534, 17.636], [0.226, 0.85, 19.202]]}, "structure_after_r2SCAN": {"cell_angstrom": [10.5, 10.5, 31.0], "elements": "Si O O O O O O O O O Si O Si O O Si Si Si O O O O Si O O O O O Si O O Si O O O Si Si O O O O O O O O Si O Si O O Si Si Si O Si Si Si Si O O Si O O Si O O O Si O O Si O O O Hf Hf Hf O O Hf Hf O O O O Hf O O O Hf O O Hf O O O Hf O O Hf Hf Hf O Hf O O O O Hf O Hf O O O Hf Hf O O O O Hf O Hf O Hf O O O O Hf O O O O O O O Hf O O O O Hf Hf O O O Na O Tc Tc O O O O O Tc O O O O Tc O O Tc O Tc O Na O O O O O", "tags": "101111111000101100001001001001001111110001001000101111111000110011000111211211111111222211121212121221211221222221112122212122121222112111211222111111111111111111111111111111", "positions_angstrom": [[6.732, 4.374, 11.628], [1.604, 3.578, 8.506], [8.772, 1.606, 9.694], [0.472, 2.921, 10.709], [7.77, 5.57, 11.889], [8.147, 9.594, 9.583], [7.262, 0.408, 11.626], [5.924, 4.658, 10.217], [5.596, 9.262, 10.361], [5.848, 6.997, 8.869], [1.526, 3.075, 6.973], [8.261, 9.441, 5.242], [8.304, 1.608, 11.268], [1.726, 1.472, 6.908], [9.884, 6.999, 11.869], [0.676, 7.896, 11.595], [8.939, 3.014, 5.888], [4.393, 4.19, 6.915], [9.164, 0.213, 7.365], [5.529, 4.785, 5.857], [4.288, 0.942, 10.487], [5.599, 0.946, 6.071], [9.341, 0.075, 5.747], [0.577, 9.31, 12.452], [7.541, 5.536, 7.426], [2.897, 3.779, 6.31], [4.143, 2.384, 12.777], [0.413, 10.182, 5.486], [8.28, 0.438, 8.686], [2.037, 7.233, 12.152], [4.138, 5.215, 8.148], [7.196, 8.347, 5.874], [1.624, 5.279, 10.594], [7.561, 8.204, 11.694], [0.742, 0.38, 9.838], [0.568, 1.364, 11.135], [1.448, 9.498, 9.344], [5.789, 4.352, 12.926], [1.435, 9.415, 7.726], [3.192, 10.084, 5.837], [8.231, 4.339, 5.185], [9.71, 1.218, 12.021], [5.116, 2.912, 7.611], [6.744, 0.899, 8.4], [8.39, 6.746, 9.626], [7.1, 5.345, 5.867], [7.702, 2.66, 6.912], [7.386, 6.855, 8.37], [2.944, 9.328, 9.933], [7.171, 6.848, 5.186], [1.668, 3.768, 10.069], [4.964, 5.756, 9.458], [3.404, 1.867, 11.464], [7.593, 3.004, 11.578], [4.37, 10.042, 9.683], [8.398, 6.885, 11.251], [7.112, 9.494, 10.846], [1.708, 10.411, 6.469], [7.702, 8.119, 7.404], [9.097, 1.572, 5.096], [4.314, 3.886, 13.413], [3.276, 4.944, 12.719], [4.488, 10.1, 8.066], [6.295, 1.896, 7.209], [0.65, 8.268, 10.023], [1.981, 1.189, 11.941], [5.653, 8.899, 5.892], [4.717, 10.113, 6.457], [10.487, 3.394, 6.399], [3.084, 3.154, 10.535], [2.779, 5.922, 11.556], [3.98, 6.368, 10.571], [5.221, 6.611, 25.669], [1.695, 6.688, 22.084], [7.529, 5.017, 18.551], [6.659, 10.114, 24.142], [2.31, 8.547, 21.368], [2.782, 1.497, 20.325], [1.358, 3.056, 22.019], [7.558, 1.29, 21.328], [5.851, 8.351, 21.242], [0.969, 8.27, 15.008], [7.693, 5.09, 20.583], [10.577, 5.066, 20.76], [2.779, 6.613, 25.618], [1.409, 3.113, 24.137], [10.471, 10.113, 25.669], [5.545, 1.364, 23.851], [4.002, 5.876, 21.039], [4.108, 6.098, 18.888], [9.42, 10.555, 20.795], [10.794, 8.363, 23.854], [2.502, 0.98, 18.355], [5.546, 8.362, 23.856], [2.096, 9.911, 17.06], [10.795, 4.864, 23.853], [10.721, 5.236, 18.668], [2.779, 3.113, 25.61], [6.299, 6.602, 22.098], [9.325, 4.861, 25.246], [6.662, 3.113, 24.147], [5.652, 4.755, 21.367], [10.471, 6.612, 25.669], [0.678, 1.431, 20.964], [3.359, 5.132, 17.038], [5.545, 4.862, 23.855], [2.82, 1.36, 23.655], [4.926, 6.953, 14.756], [1.41, 6.614, 24.143], [2.779, 10.116, 25.616], [4.073, 4.86, 25.243], [8.03, 3.116, 25.625], [8.073, 4.858, 23.662], [1.374, 10.245, 21.981], [2.268, 4.857, 21.394], [9.044, 4.344, 21.75], [8.072, 1.368, 23.662], [4.117, 3.408, 21.816], [8.072, 8.362, 23.661], [5.22, 10.112, 25.666], [4.073, 1.361, 25.241], [9.561, 9.386, 18.198], [6.659, 6.612, 24.145], [6.985, 3.182, 22.094], [4.074, 8.361, 25.244], [8.03, 10.116, 25.616], [7.776, 8.381, 20.313], [2.823, 4.864, 23.657], [6.999, 0.783, 16.47], [9.324, 8.362, 25.245], [10.473, 3.111, 25.666], [10.794, 1.362, 23.851], [9.172, 3.91, 18.641], [9.354, 2.458, 21.282], [5.22, 3.11, 25.669], [5.544, 4.697, 19.356], [5.344, 7.595, 19.538], [4.107, 1.419, 21.739], [8.03, 6.614, 25.618], [6.782, 10.094, 22.041], [8.982, 6.574, 18.784], [2.822, 8.362, 23.66], [1.41, 10.113, 24.141], [9.325, 1.362, 25.246], [6.143, 6.062, 17.223], [10.942, 0.473, 14.793], [2.65, 7.46, 19.627], [9.55, 7.978, 16.232], [0.95, 4.151, 17.148], [2.171, 8.355, 18.02], [6.151, 7.262, 15.867], [2.622, 2.235, 16.712], [5.974, 8.797, 16.528], [4.121, 9.465, 21.498], [2.927, 9.965, 14.083], [2.122, 9.693, 19.421], [9.32, 9.017, 19.843], [4.731, 1.027, 18.117], [7.661, 7.225, 15.082], [10.617, 8.13, 20.558], [5.693, 1.522, 20.653], [2.491, 3.925, 16.113], [2.237, 4.92, 19.382], [1.58, 4.204, 14.695], [6.431, 1.415, 17.913], [6.73, 3.12, 17.723], [1.288, 9.678, 14.124], [7.579, 0.84, 19.136], [9.89, 2.258, 17.242], [0.91, 7.183, 17.687], [3.638, 7.662, 17.364], [4.138, 3.799, 14.996], [9.024, 6.113, 17.365], [0.698, 1.566, 18.968]]}, "run_times": ["melt and quench of 2 cells with the learned potential PET-MAD, 64 runs (174 atoms): 2,402 to 5,936 s each on 4 vCPUs (AMD EPYC, Intel Xeon).", "r²SCAN relaxation, 128 runs (174 atoms): 200 to 1,229 s each on 16 vCPUs (AMD EPYC, Intel Xeon).", "HSE06 single point, 3 runs (174 atoms): 1,116 to 1,695 s each on 16 vCPUs (Intel Xeon)."]}